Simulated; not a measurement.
{"material": "amorphous In₂O₃", "defect": "Ca in place of In", "method": "These results are calculated by density functional theory, in the hybrid HSE06 unless a key names another functional. The film is modelled by 6 periodic cells, with no surface, which were chosen from 8 for a low energy and a wide gap. First the learned potential PET-MAD-S 1.6 quenched them from the melt at about 60 K/ps, with springs to keep hot anions from pairing. r²SCAN then aged each by keeping whichever of over 100 local disturbances lowered it, and r²SCAN+rVV10 relaxed it to zero stress. Plain r²SCAN then relaxed its atoms once more. Each site is a random In atom of a cell. The film only relaxes about the defect, and isn't melted or annealed with it, so an impurity that was there during growth may be bonded otherwise. Our plane-wave PAW DFT code relaxed each charge at fixed volume and spin, first in r²SCAN (500 eV) from distorted starts and from the neighbouring charges' structures, and then in HSE06 (450 eV) from the best of those, at the k-point (¼, ¼, ¼), with Γ too for the band edges. Spin–orbit coupling and zero-point motion are left out. Charged cells have Kumagai and Oba's correction, and vertical levels that of Gake et al., both in our own code, with the film's dielectric constants from perturbation theory in r²SCAN, at Γ in one to three of its cells.", "known_error": "In our tests, mostly on vacancies, H and main-group guests in oxides and nitrides, a site's thermodynamic level in HSE06 moved by 0.05 eV in VASP at the same structures (root mean square), by 0.2 in a cell four times as large, and by 0.2 with 60% more starts, which moved a mean of six sites by 0.1. Most hardly moved, and a few by 1 eV or more. Those starts moved HSE06's vertical levels by 0.4 eV, and formation energies in both HSE06 and r²SCAN by 0.2, apart from two sites in Si₃N₄. Where we compared them, HSE06's gaps of such cells lay from about 1.5 eV under measured ones (SiO₂ and AlN) to about 1 over (Nb₂O₅), so whether a level near an edge is in a real film's gap isn't settled.", "check_against_measurements": "In HSE06, eleven vertical levels in amorphous oxides were 0.9 eV from measured absorption, photoemission and detrapping energies (root mean square), which misses our bar of 0.6, though an absorption also has the attraction that these leave out. The error in a change was 1.2 eV, against 2.1 for predicting none. HSE06's thermodynamic levels in two silicate glasses failed against redox potentials in melts: under 80% of pairs were in order, and changes were worse than predicting none. A melt compensates each charge and these cells don't, and the errors follow the defect's charge, by about 1 eV for each unit.", "definitions": "A level is the Fermi level at which two relaxed charges are equal in energy, whatever barrier lies between them. A vertical level keeps the atoms of its first charge, and has no attraction between electron and hole. Each method's edges are its own highest filled and lowest empty levels of the same cell with nothing added. They can be tail states, and they and the film's own traps can lie on the miscoordinated atoms that a fast quench leaves. U is the level at which a charge gains an electron less that at which it loses one. It is given only at sites where every carrier is on or beside the defect, and the spin on the Ca changes in both steps with no bond between anions made or broken, so its mean needn't be the difference of the mean levels. A carrier counts as spread if under about half of it lies in a sphere of 15 atoms' volume. So small a cell can't hold a shallow, hydrogen-like state. A state with no unpaired electron is spin-restricted. Each method has its own state of each charge, which is the lowest that it found, except that one with a spread carrier has to be 0.7 eV lower to count, and one with a carrier trapped elsewhere 0.5 eV. Charges that weren't tried can be lower, as the film itself can trap further carriers. A bond is any contact within 0.45 Å of the covalent radii's sum that no third atom bridges at over 80°. Formation energies have the Fermi level at the method's own valence edge, and exchange atoms with fcc Ca and tetragonal In. They leave out what the glass itself gained, where undoing the defect shows a gain. If the Ca held all the change, its formal valence would be the charge plus 3. An atom's spin or share is that in its Voronoi cell.", "charges_tried": ["0", "−1"], "site": "3 of 6", "place_angstrom": [5.17, 8.95, 5.55], "bonds_of_the_In_that_was_there_in_r2scan": "O at 2.12, O at 2.12, O at 2.17, O at 2.18, O at 2.19, O at 2.25 Å", "the_host_cells_atoms_by_number_of_bonds_in_r2scan": {"In": {"5": 12, "6": 27, "7": 3}, "O": {"3": 9, "4": 54}}, "structure_before_relaxing_made_from_the_r2scan_host": {"lattice_angstrom": [[11.157, -0.24, 0.018], [-0.244, 11.034, -0.193], [0.017, -0.194, 11.084]], "positions_angstrom": {"In1": [0.47, 8.95, 3.51], "In2": [3.55, 8.64, 10.26], "In3": [1.09, 5.48, 7.4], "In4": [9.21, 4.5, 9.95], "In5": [7.95, 6.46, 6.85], "In6": [1.01, 10.67, 9.83], "In7": [0.74, 6.39, 1.38], "In8": [0.86, 4.03, 4.41], "In9": [8.56, 1.21, 9.35], "In10": [11.67, 1.39, 7.48], "In11": [6.11, 6.5, 10.21], "In12": [6.25, 3.25, 8.93], "In13": [3.61, 3.58, 2.26], "In14": [5.99, 6.28, 3.59], "In15": [4.14, 3.35, 5.49], "In16": [9.55, 10.64, 0.84], "In17": [5.46, 0.88, 3.47], "In18": [9.49, 3.65, 6.98], "In19": [9.84, 6.18, 4.03], "In20": [6.58, 3.97, 1.04], "In21": [2.51, 0.36, 5.22], "In22": [7.52, 0.49, 6.23], "In23": [6.46, 9.7, 0.56], "In24": [8.75, 7.3, 1.02], "In25": [7.95, 8.87, 3.91], "In26": [1.12, 2.9, 10.88], "In27": [4.37, 0.89, 0.36], "In28": [7.74, 9.24, 8.67], "In29": [1.61, 0.7, 2.09], "In30": [5.0, 0.0, 8.32], "In31": [10.63, 7.41, 9.22], "In32": [3.22, 5.49, 10.63], "In33": [4.6, 6.03, 7.37], "In34": [2.7, 6.57, 4.72], "In35": [7.37, 3.56, 4.64], "In36": [2.17, 9.01, 7.15], "In37": [3.51, 8.71, 2.14], "In38": [9.76, 3.06, 2.04], "In39": [10.11, 0.87, 4.12], "In40": [3.2, 2.87, 8.47], "In41": [10.21, 9.56, 6.38], "O42": [4.48, 7.74, 3.77], "O43": [10.48, 7.41, 2.28], "O44": [2.34, 7.29, 11.41], "O45": [11.59, 2.15, 3.17], "O46": [0.45, 10.48, 7.79], "O47": [2.77, 2.06, 6.6], "O48": [2.87, 4.49, 3.97], "O49": [7.67, 5.64, 0.16], "O50": [9.03, -0.25, 7.83], "O51": [0.63, 6.06, 5.23], "O52": [3.76, 10.48, 6.22], "O53": [8.0, 10.67, 10.46], "O54": [8.98, 1.17, 2.35], "O55": [1.64, 1.67, 9.26], "O56": [5.71, 4.85, 5.12], "O57": [0.26, 1.12, 0.41], "O58": [8.79, 10.46, 4.99], "O59": [6.82, 1.4, 8.03], "O60": [1.27, 7.44, 8.21], "O61": [9.19, 7.98, 7.71], "O62": [7.86, 4.43, 8.14], "O63": [9.8, 8.12, 4.79], "O64": [3.57, 1.82, 3.9], "O65": [5.04, 8.04, 0.63], "O66": [2.92, 9.96, 8.8], "O67": [5.2, 10.19, 10.09], "O68": [8.83, 2.22, 5.49], "O69": [5.4, 2.26, 1.7], "O70": [1.91, 7.46, 2.98], "O71": [3.68, 7.68, 6.34], "O72": [5.12, 5.07, 2.12], "O73": [2.73, 2.16, 1.0], "O74": [2.94, 5.16, 6.44], "O75": [2.05, 4.72, 1.01], "O76": [7.92, 3.87, 2.69], "O77": [4.59, 1.72, 9.54], "O78": [6.85, 7.59, 5.31], "O79": [4.83, 3.87, 7.57], "O80": [2.47, 10.46, 0.33], "O81": [7.9, 6.83, 2.96], "O82": [4.1, 6.83, 9.28], "O83": [-0.35, 10.62, 2.59], "O84": [10.3, 5.34, 8.24], "O85": [6.23, 9.78, 7.26], "O86": [6.24, 10.34, 4.36], "O87": [10.07, 2.36, 8.57], "O88": [10.81, 4.73, 2.88], "O89": [7.68, 2.82, 10.48], "O90": [2.0, 4.4, 9.26], "O91": [10.4, 3.61, 0.18], "O92": [8.73, 5.08, 5.48], "O93": [10.6, 9.11, 10.46], "O94": [0.36, 3.59, 6.43], "O95": [6.38, 6.82, 8.09], "O96": [7.57, 8.02, 10.38], "O97": [6.04, 2.02, 5.14], "O98": [8.12, 9.28, 1.8], "O99": [5.14, -0.52, 1.96], "O100": [1.11, 9.32, 5.44], "O101": [5.18, 4.52, 10.42], "O102": [0.42, 0.77, 5.58], "O103": [10.32, 6.18, 10.9], "O104": [2.32, 10.29, 3.16], "Ca105": [5.17, 8.95, 5.55]}}, "gap_in_hse06_ev": 2.2, "gap_in_r2scan_ev": 1.2, "levels": [{"charges": "0/−1", "above_valence_edge_in_hse06_ev": 0.89, "below_conduction_edge_in_hse06_ev": 1.31, "above_valence_edge_in_r2scan_ev": 0.16, "notes_on_hse06": ["Here the spin changes on the atoms beside the Ca, and hardly on the Ca itself."]}], "vertical_levels": [{"from_charge": "0", "to_charge": "−1", "above_valence_edge_in_hse06_ev": 2.51, "below_conduction_edge_in_hse06_ev": -0.31, "notes_on_hse06": ["Here it lies within the conduction band."]}], "states_in_hse06": [{"charge": "0", "unpaired_electrons": 1, "carriers": "on or beside the defect", "lowest_of_the_charges_tried_at_fermi_levels": "below 0.89 eV", "formation_energy_in_r2scan_ev": -0.59, "bonds_of_the_added_Ca": "O at 2.22, O at 2.27, O at 2.29, O at 2.32, O at 2.36, O at 2.38 Å", "atoms_with_most_spin": [{"atom": "O86", "spin": 0.83, "from_the_added_atom_angstrom": 2.4, "bonds": "In at 2.22, In at 2.24, Ca at 2.36 Å"}, {"atom": "O99", "spin": 0.1, "from_the_added_atom_angstrom": 4.1, "bonds": "In at 2.08, In at 2.17, In at 2.28, In at 2.37 Å"}], "other_minima": [{"uncorrected_energy_over_this_in_hse06_ev": -0.16, "unpaired_electrons": 1, "carriers": "some trapped elsewhere in the film"}], "unpaired_electrons_tried_in_either_method": [1], "starts": {"HSE06": 4, "r²SCAN": 9}, "largest_force_ev_per_angstrom": 0.045, "relaxed_positions_of_atoms_that_moved_over_0.15_angstrom": {"In22": [7.64, 0.59, 6.4], "In25": [8.0, 8.73, 3.85], "O42": [4.45, 7.58, 3.74], "O56": [5.73, 4.64, 5.0], "O58": [8.59, 10.44, 4.95], "O85": [6.34, 9.91, 7.28], "O86": [6.25, 10.13, 3.85], "O97": [6.28, 1.74, 5.11]}}, {"charge": "−1", "unpaired_electrons": 0, "lowest_of_the_charges_tried_at_fermi_levels": "above 0.89 eV", "formation_energy_in_r2scan_ev": -0.43, "correction_included_in_hse06_ev": 0.15, "bonds_of_the_added_Ca": "O at 2.24, O at 2.27, O at 2.27, O at 2.30, O at 2.34, O at 2.36 Å", "unpaired_electrons_tried_in_either_method": [0], "starts": {"HSE06": 1, "r²SCAN": 8}, "largest_force_ev_per_angstrom": 0.044, "relaxed_positions_of_atoms_that_moved_over_0.15_angstrom": {"In9": [8.42, 1.26, 9.39], "In10": [11.29, 1.22, 7.58], "In15": [4.2, 3.56, 5.51], "In29": [1.76, 0.7, 2.14], "In40": [3.07, 2.81, 8.31], "O47": [2.89, 2.19, 6.36], "O50": [9.16, -0.12, 7.86], "O52": [3.65, 10.56, 6.32], "O55": [1.51, 1.65, 9.14], "O56": [5.8, 5.03, 5.26], "O64": [3.33, 1.59, 3.55], "O72": [5.17, 4.96, 2.27], "O79": [4.75, 3.97, 7.64], "O85": [6.34, 9.86, 7.33], "O86": [6.35, 10.6, 4.35], "O87": [9.91, 2.44, 8.64], "O97": [5.78, 2.29, 4.88], "O104": [2.34, 10.11, 3.19]}}]}